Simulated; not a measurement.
{"formula": "HfZrAs", "space_group": "P-62m", "property": "Bader charges", "method": {"name": "r²SCAN, with Bader's analysis of the density", "program": "our DFT code", "known_error": "In our tests on over 100 crystals, our DFT code's and VASP's mean charges of an element differed by 0.01 e in the median, and by about 0.3 e at most, in perchlorates, where our DFT code's match a calculation with all the electrons."}, "notes": ["Sites are numbered by element in the order of the structure's list, and are given only where an element's atoms differ by 0.05 e or more.", "A Bader charge is not an oxidation state: in a salt it's usually smaller, and in an alloy it also counts how the atoms share the space.", "Our own script averages the atoms' charges, and gives any maximum of the density on a bond between two like atoms of a non-metal or metalloid to those atoms.", "Electrons between the atoms, as in an electride, count as an atom's unless the density has a maximum there.", "The values leave out spin–orbit coupling."], "caution": "The crystal's structure or ground state is in some doubt; see the notes after the results.", "structure": {"cell": {"a": 7.273, "c": 3.812}, "sites": [["Hf", "3f", 0.254, 0, 0], ["Zr", "3g", 0.5904, 0, 0.5], ["As", "1b", 0, 0, 0.5], ["As", "2c", "1/3", "2/3", 0]], "relaxed_in": "r²SCAN", "starting_structure": "a calculated one from the Open Quantum Materials Database"}, "values": {"mean_charges_e": {"Hf": 0.87, "Zr": 1.03, "As": -1.9}, "charges_of_unlike_sites_e": {"As1": -2.0, "As2": -1.85}, "mean_basin_volumes_Å3": {"Hf": 17.2, "Zr": 17.1, "As": 23.9}}, "ground_state": {"method": "r²SCAN", "program": "our DFT code", "energy_above_hull_meV_per_atom": 39, "magnetic_order": "none"}, "notes_on_the_results": {"notes": ["The remaining notes are on the crystal's structure and ground state.", "Another structure of this formula, one from Alexandria in space group Pnma, lies 23 meV per atom below the crystal.", "Spin–orbit coupling takes the ground state's density of states at the Fermi level from 0.47 to 0.62 per eV per atom. So large a change may come from a sharp peak, and is then unreliable."]}, "run_times": {"this_property": ["Our DFT code, r²SCAN single point with Bader charges (9 atoms, 637 k-points): 52 s on 4 vCPUs (Intel Xeon)."]}}